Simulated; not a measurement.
{"formula": "Rb2PaI4Cl2", "space_group": "C2/m", "property": "magnetic ground state among collinear orders", "method": {"name": "r²SCAN+rVV10", "program": "dft", "known_error": "On compounds of Ce, Yb and the actinides in our tests, it told rightly whether a magnet has a net moment or is an antiferromagnet in 29 of 41, and gave moments to 30 of 43 that have no magnetic order. Its competing phases and elements may have used any of our builds. Put on one zero, their energies agreed within 0.13 meV per atom in nine of ten, but about one magnetic run in fifty ended in another state."}, "notes": ["The moments are spins alone, and a site's is that within a sphere whose radius is about 0.4 of its atom's shortest bond.", "The values with spin–orbit coupling rest on a further run, with no atom moved and the spins started along c. All the others leave it out.", "Few compounds of Pa have been made, so a missing competing phase is likelier than usual.", "A partly filled 5f shell has several states in r²SCAN, and a calculation can end in one that is up to 0.1 eV per atom above the lowest, with another gap and another ranking of the magnetic orders.", "The moments on protactinium are the spins alone, without the orbital moment, which opposes the spin and is usually as large or larger. The real moments on protactinium, and their order, may be quite different, or they may vanish.", "r²SCAN puts the filled 5f levels of protactinium too high and the empty ones too low, so the real gap may be much wider than r²SCAN's, as it was by 1.5 to 2 eV in our tests of three dioxides.", "With spin–orbit coupling a gap in r²SCAN+rVV10 is usually too narrow, so it needn't be nearer the real one than the gap without."], "caution": "Some of these results are doubtful; see the notes after them.", "structure": {"cell": {"a": 13.148, "b": 8.389, "c": 6.529, "beta": 98.53}, "sites": [["Rb", "4i", 0.3424, 0, 0.7094], ["Pa", "2a", 0, 0, 0], ["I", "8j", 0.1068, 0.26, 0.7851], ["Cl", "4i", 0.1526, 0, 0.3025]], "relaxed_in": "r²SCAN+rVV10", "starting_structure": "a calculated one from the Alexandria database"}, "values": {"magnetic_order": "ferromagnetic", "kind_of_order_is_decided_in_this_method": false, "net_moment_μB_per_formula_unit": 1.0, "magnetisation_T": 0.033, "site_moments_μB": {"Pa": 0.93}, "with_spin_orbit": {"sizes_of_spin_moments_μB": {"Pa": 0.86}, "net_spin_moment_μB_per_formula_unit": 0.94}, "without_it_on_the_same_k_points": {"sizes_of_spin_moments_μB": {"Pa": 0.93}, "net_spin_moment_μB_per_formula_unit": 1.0}, "list_of_orders": [{"order": "spins opposed in all of the Pa–Pa pairs at 6.53 Å and half at 7.80 Å", "energy_meV_per_magnetic_atom": -0.3}, {"order": "spins opposed in none of the Pa–Pa pairs at 6.53 Å and half at 7.80 Å", "energy_meV_per_magnetic_atom": -0.2}, {"order": "spins opposed in all of the Pa–Pa pairs at 6.53 Å and all at 7.80 Å", "energy_meV_per_magnetic_atom": -0.1}, {"order": "spins opposed in none of the Pa–Pa pairs at 6.53 Å and all at 7.80 Å", "energy_meV_per_magnetic_atom": -0.1}, {"order": "parallel spins", "energy_meV_per_magnetic_atom": 0}]}, "ground_state": {"method": "r²SCAN+rVV10", "program": "dft", "energy_above_hull_meV_per_atom": 10}, "notes_on_the_results": {"notes": ["By their coarse meshes of k-points, the list's energies can be several meV off.", "The lowest orders that were compared lie within 1 meV per magnetic atom of each other, so in this method the crystal would order only below about 10 K, if at all, unless other pairs of spins couple more strongly.", "The magnetic order is undecided, since the lowest states are too close to rank with confidence. One of them has opposed spins and no net moment, and the values are for another.", "No state is clearly lower than this one, of those found from seven collinear starts. The list's distances and energies, per Pa, are from rougher runs with fewer k-points, on the structure relaxed from parallel spins. With the full k-points, and relaxed only where that promised a gain, the best other state lies 0.3 meV per Pa lower. That is so slight that parallel spins are shown by convention. The gap depends on the order: in r²SCAN+rVV10 and on the same k-points, another state, with opposed spins and no net moment, has a gap that is 0.06 eV wider. The list leaves out further states, from 0.0 up."]}}